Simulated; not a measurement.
{"formula": "BaCu2O2", "space_group": "I4_1/amd", "property": "surface energy and band edges", "of": {"face": "(1 0 0)", "termination": "half a plane of Cu, with BaCuO2 at 1.43 Å beneath it as cut"}, "method": {"name": "r²SCAN on a slab, with HSE06 for the band edges that are marked so", "program": "dft", "known_error": "In our tests on ten faces, ionisation energies were on average 0.4 eV off in HSE06 and 0.8 in r²SCAN, and up to 1.1 and 1.7 too low (MgO), and seven faces' affinities 0.3 and 0.4 eV off on average, and up to 0.9 and 1.2; the surface energy is untested."}, "notes": ["The band edges are the crystal's own, and leave out the face's states in the gap.", "The cut leaves half of one plane on each side, and a face that ends in a whole plane can have very different values.", "The cut breaks 7.0 Ba–O (2.87 Å), 3.5 Cu–Cu (2.86 Å) and 3.5 Cu–O (1.83 Å) bonds per nm², for the two new faces together.", "The Cu–Cu pairs were taken for bonds by their distances alone. Here those atoms are at most weakly bonded to each other, so those pairs are better read as contacts.", "The slab is bare and stoichiometric. A learned potential (PET-OMat) chose its cut and starting positions, from which r²SCAN relaxed it, with its middle held. A reconstruction may have been missed.", "The remaining notes are on the crystal's structure and ground state.", "r²SCAN puts Cu's and Ag's filled d levels too high, so such a compound's gap is typically 0.8 to 1.5 eV too narrow, and can close."], "caution": "Some of these results are doubtful; see the notes after them.", "values": {"surface_energy_J_per_m2": 0.66, "ionisation_energy_eV": 3.45, "electron_affinity_eV": 1.87, "ionisation_energy_hse06_eV": 4.08, "electron_affinity_hse06_eV": 1.49, "gap_at_face_eV": 1.35, "empty_surface_states_below_conduction_bottom_eV": 0.23, "tensile_surface_stress_averaged_over_directions_N_per_m": 1.1, "outer_atoms_move_out_from_slab_middle_A": {"Cu": -1.01}}, "structure": {"origin_choice": 2, "cell": {"a": 5.729, "c": 10.034}, "sites": [["Ba", "4a", 0, 0.75, 0.125], ["Cu", "8d", 0, 0, 0.5], ["O", "8e", 0, 0.25, 0.1372]], "relaxed_in": "r²SCAN", "starting_structure": "a measured one from the Crystallography Open Database", "slab": {"atoms": 60, "thickness_A": 17.2, "surface_cell": {"a": 5.73, "b": 10.03, "gamma": 90.0}}}, "ground_state": {"method": "r²SCAN", "program": "dft", "energy_above_hull_meV_per_atom": 0, "magnetic_order": "none"}, "notes_on_the_results": {"notes": ["Relaxing moves Cu atoms by up to 1.2 Å, so the values are of a face that has rearranged, and may no longer end as it was cut."]}, "run_times": {"this_property": ["The learned potential PET-OMat, first guess at the structure, which DFT may not use (10 atoms): 9 s on 4 vCPUs (AMD EPYC).", "The learned potential PET-OMat, screening and relaxations of candidate slabs, 3 runs (at most 128 atoms): from 76 s (1 face) to 12 min (12 faces) on 16 vCPUs, summing to 15 min.", "r²SCAN relaxation in a fixed cell, 6 runs (cell with vacuum): from 3.1 min (60 atoms, 4 k-points, 4 steps) to 9.1 min (100 atoms, 6 k-points, 5 steps) on 16 vCPUs, summing to 30 min.", "r²SCAN single point, 7 runs: from 10 s (10 atoms, 80 k-points) to 4.8 min (60 atoms, 4 k-points, cell with vacuum) on 4 vCPUs (AMD EPYC), summing to 15 min.", "r²SCAN single point, 9 runs: from 27 s (10 atoms, 1,400 k-points) to 13 min (50 atoms, 100 k-points, cell with vacuum) on 16 vCPUs, summing to 28 min.", "r²SCAN single point with band energies, 3 runs (cell with vacuum): from 5.2 min (80 atoms, 9 k-points, bands at 10 k-points) to 14 min (100 atoms, 8 k-points, bands at 17 k-points) on 16 vCPUs, summing to 30 min.", "r²SCAN single point with band energies (10 atoms, 75 k-points, bands at 1 k-point): 4 s on 4 vCPUs (AMD EPYC).", "HSE06 single point, 3 runs: from 13 s (10 atoms, 75 k-points) to 62 min (60 atoms, 4 k-points, cell with vacuum) on 16 vCPUs, summing to 84 min.", "HSE06 single point (60 atoms, 4 k-points, cell with vacuum): 31 min on 32 vCPUs (Intel Xeon).", "Together these used 67 vCPU-hours.", "These runs were for 4 cuts of its faces together."]}}